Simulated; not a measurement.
{"formula": "Pb2ZrF8", "space_group": "Pnma", "property": "spin–orbit splittings at the band edges", "method": {"name": "r²SCAN with spin–orbit coupling", "program": "dft", "known_error": "In our tests on 11 semiconductors with no atom heavier than tellurium, r²SCAN's split-off energies were typically 5% under the measured ones (in Carrier and Wei, arXiv:cond-mat/0403409), while its gaps are usually too narrow, and its spin splittings have had only one test against measurement (Sakano et al., arXiv:1205.3005)."}, "notes": ["The bands, and so the gap, were made self-consistent with spin–orbit coupling, with no atom moved.", "The crystal has an inversion, which with time reversal keeps every level twofold, so no band's spins are split.", "Coordinates of k are in the reciprocal axes of the conventional cell.", "The remaining notes are on the crystal's structure and ground state.", "The gap of a halide in r²SCAN is typically 25 to 35% too narrow, by our tests.", "With spin–orbit coupling a gap in r²SCAN is usually too narrow, so it needn't be nearer the real one than the gap without."], "caution": "The crystal's structure or ground state is in some doubt; see the notes after the results.", "values": {"r²SCAN_gap_without_the_coupling_eV": 6.0, "r²SCAN_gap_with_the_coupling_eV": 5.4, "valence_top_at": "near k = (0, 0.38, 0)", "conduction_bottom_at": "near k = (0.33, 0.5, 0.25)", "valence_spin_splitting_meV": 0, "valence_spin_splitting_coefficient_α_eV_Å": 0, "conduction_spin_splitting_meV": 0, "conduction_spin_splitting_coefficient_α_eV_Å": 0}, "structure": {"cell": {"a": 9.584, "b": 5.474, "c": 11.628}, "sites": [["Pb", "4c", 0.0313, 0.25, 0.1673], ["Pb", "4c", 0.151, 0.25, 0.5601], ["Zr", "4c", 0.2587, 0.25, 0.8598], ["F", "4c", 0.3517, 0.25, 0.0262], ["F", "4c", 0.3566, 0.25, 0.6862], ["F", "8d", 0.093, 0.0183, 0.3597], ["F", "8d", 0.1421, 0.0038, 0.9622], ["F", "8d", 0.1476, 0.0093, 0.7512]], "relaxed_in": "r²SCAN", "starting_structure": "a calculated one from the Materials Project"}, "ground_state": {"method": "r²SCAN", "program": "dft", "energy_above_hull_meV_per_atom": 4, "magnetic_order": "none"}, "notes_on_the_results": {"notes": ["Without the coupling, neither edge is a threefold level that lies clear of the other bands, so no split-off energy is given.", "The remaining notes are on the crystal's structure and ground state.", "The ground state's band edges weren't searched for again with spin–orbit coupling, so its gap with that may be too wide."]}, "run_times": {"this_property": ["r²SCAN+SOC single point with band energies (44 atoms, 16 k-points, with a search for the band edges over many further k-points): 55 s on 16 vCPUs (AMD EPYC)."]}}